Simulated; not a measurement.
{"formula": "BaNb2O6", "space_group": "C222_1", "property": "Seebeck coefficient against doping and temperature", "of": {"carriers": "electrons"}, "method": {"name": "Boltzmann equation at a constant relaxation time, on r²SCAN's bands with spin–orbit coupling", "program": "The DFT code and BoltzTraP2 26.3.1", "known_error": "In our only tests with gaps over 1 eV in r²SCAN, on three oxides and TiCoSb, whose gaps reach 2.2 eV, it fell short of all 14 measured coefficients, typically by a third. Our checks add no k-points between the lines that a note describes, so a value can occasionally be off by several times what they show, above all where many bands cross near an edge, as in a supercell."}, "notes": ["Each mass is that of one parabolic band with as many electrons and the same conductivity or Seebeck coefficient.", "While one sign of carrier conducts, the coefficient depends on how the relaxation time changes with energy, and not on its length. The second set of values has scattering in proportion to the density of states, which in doped crystals missed measurements by more, nearly always falling short, and sometimes had the wrong sign.", "The highest power factor is sought among the dopings of 10¹⁷ to 10²¹ per cm³ that give the coefficient the carriers' own sign, and leave the Fermi level within 0.5 eV of the gap.", "Doping only moves the Fermi level in the static crystal's bands, which is crude at 10²¹ per cm³. Phonon drag and polarons are left out, and whether the crystal can be so doped or so heated isn't calculated.", "The remaining notes are on the crystal's structure and ground state.", "A real form can lie above another if it is made at high pressure or temperature. DFT can also misrank two forms, as r²SCAN puts rutile above anatase, and hcp Co above bcc.", "In a wide-gap oxide of Ti, V, Nb, Ta, Mo or W, the gap in r²SCAN is typically 0 to 15% below the measured edge of absorption, by our tests."], "caution": "Some of these results are doubtful; see the notes after them.", "structure": {"cell": {"a": 7.821, "b": 12.28, "c": 10.34}, "sites": [["Ba", "4b", 0, 0.0735, 0.25], ["Ba", "4b", 0, 0.6304, 0.25], ["Nb", "8c", 0.2284, 0.3617, 0.0722], ["Nb", "8c", 0.2318, 0.1431, 0.9228], ["O", "4a", 0.1979, 0, 0], ["O", "4a", 0.8089, 0, 0], ["O", "8c", -0.0003, 0.3799, 0.4649], ["O", "8c", -0.0021, 0.1589, 0.6146], ["O", "8c", 0.2197, 0.201, 0.3914], ["O", "8c", 0.2147, 0.4189, 0.25], ["O", "8c", 0.2191, 0.2035, 0.1078]], "relaxed_in": "r²SCAN", "starting_structure": "a measured one from the Crystallography Open Database"}, "values": {"net_doping_per_cm3": [1e+18, 1e+19, 1e+20, 1e+21], "seebeck_coefficient_microvolt_per_K": {"300 K": [-694, -496, -299, -105], "600 K": [-746, -548, -349, -149], "900 K": [-775, -576, -378, -178]}, "seebeck_coefficient_with_scattering_by_density_of_states_microvolt_per_K": {"300 K": [-660, -463, -274, -112], "600 K": [-738, -540, -342, -144], "900 K": [-762, -564, -365, -162]}, "seebeck_coefficient_by_axis_microvolt_per_K": {"a": {"300 K": [-701, -502, -305, -109], "600 K": [-748, -550, -351, -148], "900 K": [-772, -574, -375, -173]}, "b": {"300 K": [-639, -441, -243, -48], "600 K": [-716, -518, -321, -146], "900 K": [-794, -596, -400, -224]}, "c": {"300 K": [-658, -460, -263, -70], "600 K": [-738, -540, -343, -164], "900 K": [-807, -609, -412, -229]}}, "conductivity_over_relaxation_time_1e18_per_ohm_m_s": {"300 K": [0.018, 0.18, 1.8, 17], "600 K": [0.016, 0.16, 1.6, 15], "900 K": [0.014, 0.14, 1.4, 13]}, "conductivity_over_relaxation_time_by_axis_1e18_per_ohm_m_s": {"a": {"300 K": [0.048, 0.48, 4.8, 47], "600 K": [0.044, 0.44, 4.4, 42], "900 K": [0.039, 0.39, 3.9, 36]}, "b": {"300 K": [0.0032, 0.032, 0.3, 1.7], "600 K": [0.0019, 0.019, 0.18, 1.4], "900 K": [0.0016, 0.016, 0.16, 1.5]}, "c": {"300 K": [0.0035, 0.035, 0.33, 2.4], "600 K": [0.0025, 0.025, 0.24, 2.1], "900 K": [0.0023, 0.023, 0.23, 2.2]}}, "fermi_level_above_the_conduction_band_bottom_eV": {"300 K": [-0.14, -0.08, -0.02, 0.07], "600 K": [-0.34, -0.22, -0.1, 0.05], "900 K": [-0.55, -0.37, -0.19, 0.01]}, "conductivity_mass_in_electron_masses": {"300 K": [1.5, 1.5, 1.5, 1.7], "600 K": [1.7, 1.7, 1.7, 1.9], "900 K": [2.0, 2.0, 2.0, 2.1]}, "seebeck_mass_in_electron_masses": {"300 K": [4.7, 4.7, 4.7, 3.8], "600 K": [3.5, 3.5, 3.5, 3.0], "900 K": [2.9, 2.9, 2.9, 2.6]}, "highest_power_factor_over_relaxation_time_1e10_W_per_m_K2_s": {"300 K": 24, "600 K": 35, "900 K": 42}, "doping_at_that_power_factor_per_cm3": {"300 K": 4e+20, "600 K": 7e+20, "900 K": 9e+20}, "seebeck_coefficient_at_that_power_factor_microvolt_per_K": {"300 K": -176, "600 K": -186, "900 K": -188}, "gap_of_these_bands_eV": 3.43}, "ground_state": {"method": "r²SCAN", "program": "dft", "energy_above_hull_meV_per_atom": 7, "magnetic_order": "none"}, "notes_on_the_results": {"notes": ["The bands have a gap of 3.43 eV, against a gap of 3.45 eV without spin–orbit coupling.", "Within 0.3 eV of their bottom, the conduction bands have minima at the zone-boundary point k = (0, 0, 0.5) (one valley), at the zone-boundary point k = (0, 1, 0.5) (one valley, shared by 2 bands, 0.01 eV higher), at the zone-boundary point k = (0, 0, 0.5) (one valley, 0.02 eV higher) and at the zone-boundary point k = (0, 1, 0) (one valley, in one spin–orbit branch, 0.13 eV higher). Here k is in the reciprocal axes of the conventional cell. Valleys with a barrier of under 15 meV between them count as one. Where the coupling parts the spins, a valley that is named for a point may lie beside it. Where two bands cross, the interpolation can make the crossing look like a valley.", "The sums count the calculated bands' states within 1.2 eV of the band edges, with BoltzTraP2's limit on the Fermi function's argument (fd._FD_XMAX) set to 60. For the second set, our script finds the mean squared velocity at each energy in bins of 0.005 meV, on up to eight randomly shifted k-meshes.", "BoltzTraP2 interpolated the bands from 427 k-points that symmetry leaves distinct, and misses further points near the edges by about 1 meV. The crystal's lattice planes lie up to 10.3 Å apart, so each k-point near a band edge was put on a line of 12 across the zone, at right angles to those planes. As a check, the sums were repeated with lines of half as many, and with a Fourier series that is smoother from one line to the next, each time with other random shifts. That changes the given tables of Seebeck coefficients and conductivities by 2% or less, with a coefficient's size taken as at least 86 μV/K and at most 500.", "The values without an axis are for grains of all orientations side by side. It can conduct under 5% as well along b and along c as it does at best, so the coefficient there is of little use.", "The remaining notes are on the crystal's structure and ground state.", "The crystal lies 7 meV per atom above another structure of this formula, a measured one (COD 1534920) in space group P2_1/c."]}, "run_times": {"this_property": ["r²SCAN+SOC single point with band energies, 4 runs (36 atoms, 24 k-points): from 60 s (bands at 24 k-points) to 3.6 min (bands at 115 k-points) on 16 vCPUs (AMD EPYC), summing to 9.6 min.", "r²SCAN+SOC single point with band energies, 2 runs (36 atoms, 24 k-points, bands at 94 k-points): 6.1 to 6.8 min each on 16 vCPUs (Intel Xeon).", "BoltzTraP2, band interpolation and Boltzmann transport, 3 runs (36 atoms, 72 bands): from 41 s (427 irreducible k-points) to 44 s (314 irreducible k-points) on 4 vCPUs (AMD EPYC), summing to 2.1 min.", "BoltzTraP2, band interpolation and search for valleys (36 atoms, 72 bands, 245 irreducible k-points): 3 s on 4 vCPUs (Intel Xeon).", "Together these used 6.1 vCPU-hours."]}}